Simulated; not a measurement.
{"formula": "TiFeIrAl", "space_group": "F-43m", "property": "point defect", "of": {"defect": "Al vacancy"}, "method": {"name": "r²SCAN supercell at one k-point, searched from several starting structures in PBEsol, corrected for its size, and set against HSE06's band edges", "program": "VASP 6.6.1, with our DFT code for the band edges and the permittivity, and pydefect 0.10.1 for the correction"}, "notes": ["Charges from +3 to −3 were calculated, in a supercell of 64 atoms whose images lie 10.3 Å apart. There, at one mean-value k-point, away from Γ, VASP relaxed ten defect structures with PBEsol, and then, with r²SCAN, the best at each charge that the defect held. A relaxation stops, often at its first step in the second functional, once it is predicted to gain under 4 meV more in the first or 8 meV in the second, and that gain is counted. One that runs out of steps may have up to 50 meV left. The size correction (after Kumagai and Oba) uses a static permittivity of 45.", "This method can miss carriers that trap themselves on low-spin Co in its oxides, so it may miss one on Fe and Ir here, and a shallow level may in truth be deep.", "HSE06 may make the gap of a non-magnetic compound of Fe far too wide, as it does pyrite's by over 1 eV, so levels may lie nearer one edge or both than is given. The edges' error also passes into the formation energies of charged states, and of those with a shallow or localised carrier.", "The remaining notes are on the crystal's structure and ground state.", "In an intermetallic compound, boride, carbide or silicide of a transition metal, the gap in r²SCAN can be too wide as well as too narrow."], "structure": {"cell": {"a": 5.946}, "sites": [["Ti", "4a", 0, 0, 0], ["Fe", "4c", 0.25, 0.25, 0.25], ["Ir", "4d", 0.75, 0.75, 0.75], ["Al", "4b", 0.5, 0.5, 0.5]], "relaxed_in": "r²SCAN", "starting_structure": "a calculated one from the Open Quantum Materials Database"}, "values": {"host_band_gap_eV": 1.62, "stable_charges": [0, -1, -2, -3], "transition_levels": [{"charges": "0/-1", "above_valence_band_eV": 0.0, "below_conduction_band_eV": 1.62, "kind": "shallow acceptor"}, {"charges": "-1/-2", "above_valence_band_eV": 0.01, "below_conduction_band_eV": 1.61, "kind": "shallow acceptor"}, {"charges": "-2/-3", "above_valence_band_eV": 0.03, "below_conduction_band_eV": 1.59, "kind": "shallow acceptor"}], "formation_energy_with_fermi_level_at_valence_band_top_eV": {"0": 5.03, "-1": 5.03, "-2": 5.05, "-3": 5.08}, "formation_energy_with_fermi_level_in_mid_gap_eV": 2.65, "growth_for_these_energies": {"favours_the_defect": "most", "chemical_potentials_from_elements_at_0_K_eV": {"Al": -1.24}, "in_equilibrium_with": ["elemental Fe", "solid Ir₂TiAl from OQMD", "solid Ti₂FeIr from the Materials Project"]}, "opposite_growth": {"chemical_potentials_from_elements_at_0_K_eV": {"Al": -0.54}, "in_equilibrium_with": ["solid Ti₈Ir₇Al₁₅ (structure by analogy)", "solid Fe₂Al from Alexandria", "solid FeIr₅Al₆ from Alexandria"], "adds_to_formation_energy_eV": 0.7}}, "ground_state": {"method": "r²SCAN", "program": "our DFT code", "energy_above_hull_meV_per_atom": 0, "magnetic_order": "none"}, "notes_on_the_results": {"notes": ["Aligned by the mean electrostatic potential, HSE06's valence-band top lies 0.45 eV below r²SCAN's, and its conduction-band bottom 0.57 eV above r²SCAN's, whose gap is 0.59 eV with the supercell's settings. These values leave out spin–orbit coupling, which narrows the ground state's gap by 0.02 eV. Unless it is said below, a deep level stays put while those edges move, so its depth changes by that edge's shift.", "The level (0/−1) is shallow: no deeper state of its hole was found by a search that began in PBEsol, and a hydrogen-like model with a calculated band mass of 0.55 free-electron masses binds it by under 0.01 eV. The level (−1/−2) is shallow: no deeper state of its hole was found by a search that began in PBEsol, and a hydrogen-like model with a calculated band mass of 0.55 free-electron masses binds it by roughly 0.015 eV. The level (−2/−3) is shallow: no deeper state of its hole was found by a search that began in PBEsol, and a hydrogen-like model with a calculated band mass of 0.55 free-electron masses binds it by roughly 0.034 eV.", "At a charge of −3, its 4 nearest Fe (at first 2.57 Å away) move by under 0.05 Å on average, its 4 nearest Ir (at first 2.57 Å away) move by under 0.05 Å on average, and its 6 nearest Ti (at first 2.97 Å away) move about 0.05 Å inwards."], "on_the_method": {"known_error": "This sort of defect wasn't checked systematically, but donors' levels deeper than 0.1 eV were 0.4 eV from measured ones on average, and anion vacancies' 0.6 eV; formation energies were 0.5 eV off for Schottky and Frenkel pairs, nearly all in halides, and a like calculation of neutral oxygen vacancies was 0.8 eV off."}}, "run_times": {"this_property": ["Our DFT code, r²SCAN single point (4 atoms, 6×6×6 k-mesh): 3 s on 4 vCPUs (AMD EPYC).", "Our DFT code, HSE06 single point with band energies (4 atoms, 7×7×7 k-mesh, bands at 1 k-point): 18 s on 16 vCPUs (Intel Xeon).", "Our DFT code, r²SCAN single point with band energies (4 atoms, 7×7×7 k-mesh, bands at 4 k-points): 3 s on 4 vCPUs (AMD EPYC).", "Our DFT code, r²SCAN DFPT Γ-point phonons, permittivity and Born charges with their ground state (4 atoms, 9×9×9 k-mesh, 14×14×14 k-mesh for the density and further k-points of its own for the field's response): 46 s on 4 vCPUs (AMD EPYC).", "pydefect, finite-size charge corrections, 11 runs: 1 to 2 s each on 4 vCPUs (AMD EPYC), summing to 13 s.", "Its runs, timed or not, include those on the perfect crystal, and any on an element, but not those behind its hull of competing phases."]}}